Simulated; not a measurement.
{"formula": "Na2Mg2BiP", "space_group": "P4mm", "property": "relaxed structure and formation energy", "method": {"name": "r²SCAN", "program": "our DFT code", "known_error": "On compounds other than oxides and halides in our tests, it missed measured formation enthalpies by 0.06 eV per atom and volumes by 1.6% on average. Its competing phases and elements may have used any of our builds. Put on one zero, their energies agreed within 0.13 meV per atom in nine of ten, but about one magnetic run in fifty ended in another state."}, "notes": ["A learned potential took the relaxation's first steps, and DFT finished it. No distortion of lower symmetry was looked for, except any that an order of spins or orbitals brings, so the crystal may be unstable against one.", "The values with spin–orbit coupling rest on a further run, with no atom moved. All the others leave it out. In our tests on six compounds, our DFT code and VASP differed by 0.01 eV per atom on average in the coupling's effect on the formation energy.", "The hull is built from a list of measured and predicted phases of these elements, in the same method. Most of those were relaxed by a learned potential and then loosely by DFT, which in a few left the potential's cell as it was.", "Without spin–orbit coupling, which lowers free atoms of Tl, Pb, Bi and Po, the cohesive energy is too high.", "A label such as Na1 counts that element's sites, in the structure's order.", "Our list of phases has no other structure of this formula, so none was compared.", "Its two gaps alone don't show whether spin–orbit coupling has inverted the bands.", "Without spin–orbit coupling, the gap in r²SCAN of a compound of Pb, Bi or Po can be far wider than the real one, as it is in PbTe and Bi₂Te₃.", "With spin–orbit coupling a gap in r²SCAN is usually too narrow, unless the bands are inverted, so it needn't be nearer the real one than the gap without."], "values": {"formation_energy_eV_per_atom": -0.607, "energy_above_hull_meV_per_atom": 46, "cohesive_energy_eV_per_atom": 2.48, "band_gap_eV": 0.89, "gap_is_direct": false, "least_direct_gap_eV": 0.94, "density_g_per_cm3": 3.71, "volume_Å3_per_atom": 24.97, "magnetic_order": "none", "formation_energy_with_spin_orbit_eV_per_atom": -0.594, "band_gap_with_spin_orbit_eV": 0.52, "least_direct_gap_with_spin_orbit_eV": 0.52, "dimensions_of_bonding": 3, "is_polar": true, "nearest_neighbours_Å": {"Mg–P": 2.66, "Mg–Bi": 2.9, "Na–P": 3.03, "Na–Bi": 3.09}, "neighbours": {"Na1": "1 Bi at 3.09 Å, 4 Mg at 3.34 Å, 4 P at 3.35 Å and 4 Na at 3.75 Å", "Na2": "1 P at 3.03 Å, 4 Bi at 3.37 Å, 4 Mg at 3.70 Å and 4 Na at 3.75 Å", "Mg": "2 P at 2.66 Å, 2 Bi at 2.90 Å, 4 Mg at 3.19 Å and 2 Na at 3.34 Å", "Bi": "4 Mg at 2.90 Å and 5 Na (1 at 3.09 and 4 at 3.37 Å)", "P": "4 Mg at 2.66 Å and 5 Na (1 at 3.03 and 4 at 3.35 Å)"}, "lowest_mixture_of_other_formulas": [{"formula": "NaMgBi", "space_group": "P4/nmm", "share_of_atoms": 0.5, "formation_energy_eV_per_atom": -0.534, "structure_is_by_analogy": true}, {"formula": "NaMgP", "space_group": "P4/nmm", "share_of_atoms": 0.5, "formation_energy_eV_per_atom": -0.772, "structure_is_from": "our own calculations"}], "energy_above_that_mixture_meV_per_atom": 46}, "structure": {"cell": {"a": 4.505, "c": 7.382}, "sites": [["Na", "1a", 0, 0, 0], ["Na", "1b", 0.5, 0.5, 0.2686], ["Mg", "2c", 0.5, 0, 0.6664], ["Bi", "1a", 0, 0, 0.4188], ["P", "1b", 0.5, 0.5, 0.8578]], "relaxed_in": "r²SCAN", "before_relaxation": {"source": "a calculated one from the Open Quantum Materials Database", "space_group": "P4mm", "cell": {"a": 4.494, "c": 7.375}, "sites": [["Na", "1a", 0, 0, 0], ["Na", "1b", 0.5, 0.5, 0.2728], ["Mg", "2c", 0.5, 0, 0.6709], ["Bi", "1a", 0, 0, 0.4177], ["P", "1b", 0.5, 0.5, 0.8666]]}}, "notes_on_the_results": {"notes": ["Through its 4 P, Na1 shares edges with 4 Na, and corners with 8 Na (Na–P–Na 72 to 144°). Through its 1 P, Na2 shares corners with 4 Na (Na–P–Na 72°). That count leaves out Mg and Bi.", "The formation energy is relative to bcc Na, hcp Mg, rhombohedral Bi and black P (measured enthalpies usually start from red P or else from white P, which lies higher).", "No moments survive from a start with parallel spins.", "The band gap is indirect, from a point near k = (0.3, 0, 0) to Γ. The least direct gap lies at Γ. Here k is in the reciprocal axes of the conventional cell."]}, "run_times": {"relaxation_and_ground_state": ["The learned potential PET-MAD, first guess at the structure, which DFT may not use (6 atoms): 12 s on 4 vCPUs (AMD EPYC).", "Our DFT code, r²SCAN single point, 3 runs (6 atoms): from 9 s (72 k-points) to 16 s (75 k-points, spin-polarised) on 4 vCPUs (Intel Xeon), summing to 38 s.", "Our DFT code, r²SCAN relaxation (6 atoms, 128 k-points, 6 steps): 19 s on 4 vCPUs (Intel Xeon).", "Our DFT code, r²SCAN single point with band energies, 2 runs (6 atoms, 150 k-points): 14 s (bands at 98 k-points) and 15 s (bands at 22 k-points) on 4 vCPUs (Intel Xeon).", "Our DFT code, r²SCAN+SOC single point with band energies (6 atoms, 72 k-points, bands at 10 k-points): 18 s on 4 vCPUs (Intel Xeon).", "Our DFT code, r²SCAN+SOC single point with band energies (6 atoms, 72 k-points, with a search for the band edges over many further k-points): 7 s on 16 vCPUs (Intel Xeon).", "Together these used 9.6 vCPU-minutes."]}}